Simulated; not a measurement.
{"series": "Scattering at CuAl(001), ending in Al that lies 0.22 Å above the next layer, of Al (cut 1), with roughness on the atoms' scale", "what_changes": "the roughness", "about": "These values are gathered from the members' own records, and the series may have further members that aren't given here. A pair of members is compared in the methods that have both. The methods disagree on it if two put it in opposite orders, each by more than any stated margin, and it's otherwise too close to tell if one is within that margin. Signs are counted likewise. A percentage is null where the mean size is within the margin. Agreement between methods doesn't show that they're right.", "quantities": [{"quantity": "drift_lost", "methods_and_checks": ["Plane-wave PAW DFT in the DFT code gave the probabilities with which the face reflects each Bloch state at the Fermi level of a half-infinite crystal into each other one. Boltzmann's equation then gave what that costs a current along the face, with the crystal's own band velocities and one mean free path for all states. Nothing is fitted. Structures were relaxed in r²SCAN (with rVV10 under a sheet), in cells about 1 nm wide, but for steps and ordered layers. A learned potential first relaxed any defects and roughness, and annealed or melted any cover that was laid at random, which may have ordered. All methods share those structures. Faces and their endings were chosen by their geometry, and not by their energies. drift_lost is 0 for a face that keeps every electron's velocity along it, and 1 for a diffuse one, and it passes 1 where electrons are turned back. One minus it is the specularity that gives a thick film the same resistivity under Fuchs' boundary condition on this crystal's own Fermi surface. That isn't the one that the free-electron formula would fit, nor the share that keeps its wavevector. The added resistivity times the thickness is for one such face on a film that is much thicker than the mean free path, and doesn't depend on that path. Both are means over the current's directions in the face, unless one is named. A point defect's cross-section is the rise in drift_lost over the flat bare face's, times the area for each defect. The atoms are frozen. Left out are roughness on scales beyond the cell, any conduction by surface states or by a covering layer itself, collisions while an electron lingers at the face, and a thin film's own quantised bands. This method missed its lab check. The main method differed from 14 measured rises in resistivity of thin single-crystal films, of 6 elemental metals, by a factor of 1.8 on average (all too low), with a guessed roughness or cover and the other face diffuse. In the one magnet it was over fourfold too low. It differed from 12 measured effects of covering or roughening a face by a factor of 2.0 on average, and on differences between one metal's covers did hardly better than predicting none. Nearly all of those measurements are from one laboratory. No compound has a firm check. Earlier calculations of scattering at faces missed too. For adsorbates in eight small cells, a cutoff of 570 eV, a thicker slab and a denser self-consistent mesh each moved drift_lost by at most 1.5%, four times the summed k-points by at most 3% (but one bare face's by 7%), and a deeper and finer relaxation by at most 6%. Cells 1.5 times as wide moved it by at most 3% for four rough faces and by +13% for an oxidised one, and raised four lone adsorbates' cross-sections by 0 to 23%. A smearing of 0.2 eV can itself change a face's reflections. Quantum wave packets, in tight-binding models fitted to DFT, were run on wide unrelaxed films 4 to 10 nm thick, with a lifetime of 15 fs. Their rise over the bulk's resistivity was the following multiple of this model's for the same finite film: 1.07 to 1.4 for rough Cu(111) and Cu(100), 1.4 to 1.6 for rough Rh(111), 1.6 to 2.4 for rough Mo(100), 0.8 to 0.9 for flat Cu(111), 1.2 to 1.3 for flat Rh(111), and 1.6 to 1.9 for flat Mo(100). On flat Cu(100) they gave a rise of 2 to 4%, where this model gives under 0.5%."], "members": [{"member": "flat and bare", "note": "In this cell the flat bare face is reconstructed, with its outermost atoms 0.42 Å rms off the crystal's period. It may differ in another cell or when warm.", "r²SCAN": 0.568, "PBEsol": 0.559, "LAK": 0.572}, {"member": "half of a further layer, on random sites", "note": "A whole layer of the conductor is 5.62 Å thick. In this cell the flat bare face is reconstructed, with its outermost atoms 0.42 Å rms off the crystal's period. It may differ in another cell or when warm.", "r²SCAN": 0.873, "PBEsol": 0.863, "LAK": 0.871}, {"member": "half of a further layer, as a strip between two straight steps", "note": "A whole layer of the conductor is 5.62 Å thick. Its steps are about 12.0 Å apart. In this cell the flat bare face is unreconstructed, though in a wider one it reconstructs, and its drift_lost in r²SCAN is then 0.57 at the Fermi level.", "r²SCAN": 0.716, "PBEsol": 0.723, "LAK": 0.709}], "agreement": {"margin": 0.02, "all methods": {"on_each_member's_sign": {"agree": 3, "disagree": 0}, "on_each_pair's_order": {"agree": 3, "disagree": 0}}, "PBEsol against r²SCAN": {"on_each_member's_sign": {"agree": 3, "disagree": 0}, "on_each_pair's_order": {"agree": 3, "disagree": 0}, "mean_difference": -0.004, "mean_absolute_difference_as_percent_of_the_mean_size": 1.2, "mean_absolute_difference_in_changes_between_members_as_percent_of_their_mean_size": 5.6}, "LAK against r²SCAN": {"on_each_member's_sign": {"agree": 3, "disagree": 0}, "on_each_pair's_order": {"agree": 3, "disagree": 0}, "mean_difference": -0.00167, "mean_absolute_difference_as_percent_of_the_mean_size": 0.6, "mean_absolute_difference_in_changes_between_members_as_percent_of_their_mean_size": 3.6}}}]}